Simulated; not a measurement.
{"formula": "Zn5Ga4", "space_group": "I4/mmm", "property": "electric field gradients and quadrupole couplings", "method": {"name": "r²SCAN", "program": "dft", "known_error": "In our tests on 74 crystals, 83 quadrupole couplings of various elements lay typically 10% from the measured ones, and within 25% four times in five, though small ones can be far off."}, "notes": ["The gradients are for atoms at rest. Vzz is the tensor's principal value of largest size. A coupling is the size of eQVzz/h, for the isotope's tabulated quadrupole moment Q (Stone, IAEA, INDC(NDS)-0833, 2021). A site's number counts its element's sites in the structure's order."], "caution": "Some of these results are doubtful; see the notes after them.", "structure": {"cell": {"a": 10.805, "c": 2.531}, "sites": [["Zn", "2a", 0, 0, 0], ["Zn", "8h", 0.3327, 0.3327, 0], ["Ga", "8i", 0.3243, 0, 0]], "relaxed_in": "r²SCAN", "starting_structure": "a calculated one from the Alexandria database"}, "values": {"sites": {"Zn1": {"Vzz_1e21_V_per_m2": -6.64, "asymmetry": 0.0, "isotope": "67Zn", "quadrupole_coupling_size_MHz": 19.6, "highest_NQR_line_MHz": 5.88}, "Zn2": {"Vzz_1e21_V_per_m2": -5.21, "asymmetry": 0.2, "isotope": "67Zn", "quadrupole_coupling_size_MHz": 15.4, "highest_NQR_line_MHz": 4.57}, "Ga": {"Vzz_1e21_V_per_m2": -5.28, "asymmetry": 0.13, "Vzz_axis": "along c (towards a neighbouring Ga)", "isotope": "69Ga", "quadrupole_coupling_size_MHz": 21.8, "highest_NQR_line_MHz": 10.9}}}, "ground_state": {"method": "r²SCAN", "program": "dft", "energy_above_hull_meV_per_atom": 113, "magnetic_order": "none"}, "notes_on_the_results": {"notes": ["By Löwdin's projections, Ga's p orbital along the axis of Vzz holds 0.78 electrons, and the two across it 0.81 each on average. These counts move charge from anions to cations, so they compare only between sites with like neighbours, and to about 0.03 electron. In our tests an imbalance of under 0.2 electron followed the gradient poorly.", "At Zn1 and Zn2, a coarser mesh of k-points may change the gradient by up to a quarter, or by 0.04 × 10²¹ V/m² where it is small."]}, "run_times": {"this_property": ["r²SCAN single point with electric field gradients, 2 runs (9 atoms): 10 s (1,500 k-points) and 18 s (3,645 k-points) on 16 vCPUs (AMD EPYC).", "r²SCAN single point (9 atoms, 625 k-points): 20 s on 4 vCPUs (AMD EPYC).", "Together these used 8.8 vCPU-minutes."]}}